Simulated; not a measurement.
{"title": "H* + Cl* → HCl(g), at the two atoms of one dimer (Ge–H and Sn–Cl) on Ge(001)-2×1", "sort": "recombinative desorption", "process": "epitaxy on Ge from the vapour, or its doping, pretreatment or contamination", "equation": "H* + Cl* → HCl(g)", "surface": "Ge(001)-2×1: rows of dimers, eight to a cell. It is clean but for the reacting site. The site is the two atoms of one dimer (Ge and Sn), of which the first bears H and the second Cl. In the equation, * marks a group on the surface.", "series": [{"series": "recombinative desorption, as the reaction changes (crystal: Ge; face: (001)-2×1; cover of the other sites: none; site: the two atoms of one dimer; site's atoms: Ge and Sn)", "what_changes": "the reaction", "here": "H* + Cl* → HCl(g), at the two atoms of one dimer (Ge–H and Sn–Cl)"}, {"series": "recombinative desorption, as the cover of the other sites changes (reaction: H* + Cl* → HCl(g); crystal: Ge; face: (001)-2×1; at the two atoms of one dimer (Ge–H and Sn–Cl))", "what_changes": "the cover of the other sites", "here": "none"}, {"series": "recombinative desorption, as the site changes (reaction: H* + Cl* → HCl(g); crystal: Ge; face: (001)-2×1; cover of the other sites: none; site's atoms: Ge and Sn)", "what_changes": "the site", "here": "at the two atoms of one dimer (Ge–H and Sn–Cl)"}], "method": {"slab": "The slab has 7 atomic layers, and was built at the bulk's r²SCAN+rVV10 lattice constants. Its lowest two layers are held, as is the underside's ending of H. The top's reconstruction and cover were chosen, and weren't tested against others. For this record DFT relaxed all but the 64 held atoms of the slab's 146 (SnGe₁₁₁H₃₃Cl), in a periodic cell of 16.00 by 16.00 Å at 90° (2.56 nm²) that is 25 Å high.", "dft": "Plane-wave PAW DFT in our DFT code, with a cutoff of 510 eV (around which the plane waves fade out), the single k-point (0.25, 0.25), Gaussian smearing of 0.02 eV and a dipole correction. Each gas is one molecule in a box, at the same cutoff. Structures were converged on r²SCAN+rVV10's own forces, to 0.03 eV/Å unless a doubt says otherwise, by our optimiser, in which a learned potential only chooses the next point. Each energy is then a single point with a search for lower electronic states, magnetic ones included. The values in HSE06-D3(BJ), rev-vdW-DF2 and RPBE are such single points on r²SCAN+rVV10's structures, and not those methods' own minima or saddles. RPBE has no dispersion term, so can put a state that dispersion binds, as it does a large adsorbed molecule, far too high.", "search": "Paths were searched with the potential PET-MAD (PET-MAD-S 1.6, learned from r²SCAN without spin), with D3(BJ) added. From 3 choices of reacting atoms it relaxed 189 poses with the bonds half made, tried to climb from 3 of them to saddles, and drove the bonds from 20 other starts, and found 22 paths, repeats included. A first search's saddle tilted like both neighbouring dimers, and lay higher, so this path is from a second, with the bare dimers tilted the other way. One of the lowest paths was then tried in DFT. Each saddle has a negative curvature in DFT, and was followed down on both sides. A lower path, or another reaction altogether, may exist.", "zero_point_terms": "They are harmonic, from the vibrations of 8 atoms at and around the reacting bonds, with all the others held. Each is for r²SCAN+rVV10's own states, and needn't suit a method whose value is between others.", "warnings": "The optimiser's points go through the program's interface for dynamics, which can warn of a trajectory's energy whenever the search jumps to an unrelated structure. A real change of electronic state at a given structure shows against its single point, and is then listed as a doubt."}, "known_errors": ["This sort of step missed our check against measurements. Against 6 measured barriers to the desorption of H₂ from Si, Ge and diamond, and of HCl and HBr from Ge, with zero-point terms added and the lowest of our mechanisms for each, r²SCAN+rVV10 was off by 0.33 eV on average (15% of their mean size), and too high in 4. On the same structures the error was 0.34 eV (15%) in HSE06-D3(BJ), 0.43 eV (19%) in rev-vdW-DF2, 0.49 eV (21%) in RPBE. Of 8 differences over 0.3 eV between those cases, r²SCAN+rVV10 had the right sign in 8, and was off by 0.63 eV (39%) on average. Most of the references rest on desorption peaks with an assumed prefactor, and are uncertain by about 15%. The largest misses, on diamond, are each for one mechanism. ", "In 94 random steps of this kind, a second search with two to four times the tries found a path more than 0.1 eV lower, or one with no barrier, in 6, where barriers averaged 1.0 eV. Six slower ones hadn't ended, and neither search can find a mechanism that wasn't among its routes.", "On our structures, mostly of non-metals, VASP's single points repeated 133 of r²SCAN+rVV10's barriers to 0.008 eV on average (1% of their mean size), and 159 reaction energies to 0.012 eV (1%). A finer k-mesh moved such values by under 0.01 eV on average (under 1%), and by 0.17 eV at most.", "Energies are electronic ones, extrapolated to no smearing, with no zero-point, thermal or entropy terms and no spin–orbit coupling. They hold for this slab and coverage, and the slab's size wasn't varied for this case."], "reacting_bonds": {"site_and_mechanism": "the two groups join and leave", "bonds_to_form": ["H145–Cl146"], "bonds_to_break": ["Ge11–H145"], "bonds_free_to_break_or_stay": ["Sn12–Cl146"]}, "outcome": "One saddle was found on the path. The path's largest rise is from the surface before the step to the products apart.", "values": [{"quantity": "barrier", "definition": "The energy of the saddle less that of the surface before the step. The path itself starts 0.04 eV above the latter, and no barrier between those two was calculated.", "eV": {"r²SCAN+rVV10": 1.6, "HSE06-D3(BJ)": 1.61, "rev-vdW-DF2": 1.35, "RPBE": 1.41}, "agreement": "The slab's 3 methods with dispersion span 0.26 eV, or 16% of r²SCAN+rVV10's value.", "zero_point_term_to_add_eV": {"r²SCAN+rVV10": -0.09}}, {"quantity": "reverse barrier", "definition": "The energy of the saddle less that of the path's end.", "eV": {"r²SCAN+rVV10": 0.05, "HSE06-D3(BJ)": 0.13, "rev-vdW-DF2": 0.1, "RPBE": 0.16}, "agreement": "The slab's 3 methods with dispersion span 0.08 eV.", "zero_point_term_to_add_eV": {"r²SCAN+rVV10": -0.07}}, {"quantity": "largest rise", "definition": "Each method's own largest rise from one state to a later one, between the reactants and the products, among the states that it calculated. In r²SCAN+rVV10 it's from the surface before the step to the products apart.", "eV": {"r²SCAN+rVV10": 1.79, "HSE06-D3(BJ)": 1.72, "rev-vdW-DF2": 1.4, "RPBE": 1.41}, "agreement": "The slab's 3 methods with dispersion span 0.39 eV, or 22% of r²SCAN+rVV10's value.", "zero_point_term_to_add_eV": {"r²SCAN+rVV10": -0.05}}, {"quantity": "reaction energy", "definition": "The energy of the products apart less that of the surface before the step. It's negative where the step releases energy. The surface after is the lowest of 3 relaxed forms.", "eV": {"r²SCAN+rVV10": 1.79, "HSE06-D3(BJ)": 1.72, "rev-vdW-DF2": 1.4, "RPBE": 1.14}, "agreement": "The slab's 3 methods with dispersion agree on the sign, and span 0.39 eV, or 22% of r²SCAN+rVV10's value. RPBE, without dispersion, has the same sign as r²SCAN+rVV10.", "zero_point_term_to_add_eV": {"r²SCAN+rVV10": -0.05}}, {"quantity": "reaction energy before anything leaves", "definition": "The energy of the path's end less that of the surface before the step.", "eV": {"r²SCAN+rVV10": 1.55, "HSE06-D3(BJ)": 1.48, "rev-vdW-DF2": 1.25, "RPBE": 1.24}, "agreement": "The slab's 3 methods with dispersion agree on the sign, and span 0.30 eV, or 19% of r²SCAN+rVV10's value. RPBE, without dispersion, has the same sign as r²SCAN+rVV10.", "zero_point_term_to_add_eV": {"r²SCAN+rVV10": -0.02}}, {"quantity": "desorption energy of what leaves", "definition": "The energy of the products apart less that of the path's end. It includes the surface's relaxation afterwards, and no barrier to it was searched for.", "eV": {"r²SCAN+rVV10": 0.24, "HSE06-D3(BJ)": 0.24, "rev-vdW-DF2": 0.15, "RPBE": -0.1}, "agreement": "The slab's 3 methods with dispersion agree on the sign, and span 0.09 eV, or 38% of r²SCAN+rVV10's value. RPBE, without dispersion, has the opposite sign to r²SCAN+rVV10.", "zero_point_term_to_add_eV": {"r²SCAN+rVV10": -0.03}}], "rate_constants": {"about": "log₁₀ of rates in s⁻¹ over one saddle at one site, by harmonic transition-state theory. Each takes its method's energies, and r²SCAN+rVV10's quantum vibrations of the atoms that the zero-point terms cover, with those under 50 cm⁻¹ raised to that. The spread is that of the methods with dispersion. It isn't the whole error, since tunnelling, other paths, anharmonic motion and the other atoms' entropy are left out. None is given where a barrier is too low for the theory, or from a molecule that the method binds by under 3kT. They haven't been checked against measurements, and aren't rates of growth or etching.", "tables": [{"of": "From the surface before the step over the saddle. The products lie above this saddle, so the whole step can be far slower.", "rates": [{"celsius": 300, "log10_per_second": {"r²SCAN+rVV10": -0.5, "HSE06-D3(BJ)": -0.6, "rev-vdW-DF2": 1.7, "RPBE": 1.2}, "spread_in_decades": 2.3}, {"celsius": 400, "log10_per_second": {"r²SCAN+rVV10": 1.5, "HSE06-D3(BJ)": 1.5, "rev-vdW-DF2": 3.4, "RPBE": 2.9}, "spread_in_decades": 1.9}, {"celsius": 500, "log10_per_second": {"r²SCAN+rVV10": 3.0, "HSE06-D3(BJ)": 3.0, "rev-vdW-DF2": 4.6, "RPBE": 4.3}, "spread_in_decades": 1.6}]}, {"of": "Backwards from the path's end over the saddle. The molecule can desorb instead, so this doesn't rank gases by how readily they react.", "rates": [{"celsius": 300, "log10_per_second": {"r²SCAN+rVV10": null, "HSE06-D3(BJ)": 11.3, "rev-vdW-DF2": null, "RPBE": null}}, {"celsius": 400, "log10_per_second": {"r²SCAN+rVV10": null, "HSE06-D3(BJ)": 11.4, "rev-vdW-DF2": null, "RPBE": null}}, {"celsius": 500, "log10_per_second": {"r²SCAN+rVV10": null, "HSE06-D3(BJ)": 11.4, "rev-vdW-DF2": null, "RPBE": null}}]}]}, "notes": ["The search met a form of the surface 0.04 eV below the one that it began from, and energies count from the lower. A state that doesn't share that form may be too high by about as much."], "states": {"about": "All of these are r²SCAN+rVV10's, unless a key names another method. An atom's number is its place in the cell, and a bonded neighbour is any atom within about 1.3 times the sum of the covalent radii, which at a saddle can be a mere contact. Energies count from the surface before the step, with any arriving gas far away. An imaginary wavenumber is from DFT's curvature along a direction that the optimiser's model gave, so its size is a lower limit. Stiff vibrations are the harmonic ones above 1300 cm⁻¹, of the atoms around the reacting bonds alone. Bader's charges are left out where their basins were doubtful, and on a slab with covalent bonds between like atoms, where their signs can mislead. Löwdin's are on another scale, and are too positive by the electrons that their orbitals miss, as their mean shows. A slab's gap and edges are those of the whole thin slab at its k-points, surface states and underside included, so they aren't the material's own. Those points omit Γ, so they can overstate even the slab's gap, and serve only to compare states. Where a molecule has no bound empty level, its LUMO is a state of its box. The dipole is the whole cell's, and is positive where its positive end is on top.", "in_order": [{"state": "the surface before the step", "is": "a minimum", "energy_eV": 0.0, "lengths_Å": {"H145–Cl146": 4.29, "Ge11–H145": 1.54, "Sn12–Cl146": 2.37}, "stiff_vibrations_per_cm": [2057], "bonded_neighbours_Å": {"Ge11": "H145 1.54, Ge23 2.46, Ge27 2.46, Sn12 2.67", "Sn12": "Cl146 2.37, Ge24 2.63, Ge28 2.63, Ge11 2.67", "H145": "Ge11 1.54", "Cl146": "Sn12 2.37"}, "loewdin_charges_e": {"Ge11": 0.02, "Sn12": 0.58, "H145": -0.01, "Cl146": -0.34, "mean of all atoms": 0.03}, "gap_eV": {"r²SCAN+rVV10": 0.76, "HSE06-D3(BJ)": 1.11}, "band_edges_from_the_vacuum_eV": {"r²SCAN+rVV10": {"highest_filled": -5.32, "lowest_empty": -4.56}, "HSE06-D3(BJ)": {"highest_filled": -5.43, "lowest_empty": -4.32}}, "dipole_e_Å": -0.36}, {"state": "the path's start", "is": "a minimum", "energy_eV": 0.04, "lengths_Å": {"H145–Cl146": 4.22, "Ge11–H145": 1.54, "Sn12–Cl146": 2.37}}, {"state": "the saddle", "is": "a saddle", "energy_eV": 1.6, "lengths_Å": {"H145–Cl146": 1.49, "Ge11–H145": 1.96, "Sn12–Cl146": 2.75}, "angles_deg": {"Ge11–H145–Cl146": 148, "Sn12–Cl146–H145": 70}, "imaginary_wavenumber_per_cm": 287, "bonded_neighbours_Å": {"Ge11": "H145 1.96, Ge23 2.48, Ge27 2.48, Sn12 2.69", "Sn12": "Ge24 2.61, Ge28 2.61, Ge11 2.69, Cl146 2.75", "H145": "Cl146 1.49, Ge11 1.96", "Cl146": "H145 1.49, Sn12 2.75"}, "loewdin_charges_e": {"Ge11": -0.17, "Sn12": 0.46, "H145": 0.17, "Cl146": -0.18, "mean of all atoms": 0.03}, "gap_eV": {"r²SCAN+rVV10": 0.77, "HSE06-D3(BJ)": 1.12}, "dipole_e_Å": -0.17}, {"state": "the path's end", "is": "a minimum", "energy_eV": 1.55, "lengths_Å": {"H145–Cl146": 1.3, "Ge11–H145": 2.68, "Sn12–Cl146": 3.01}, "stiff_vibrations_per_cm": [2591], "bonded_neighbours_Å": {"Ge11": "Ge23 2.51, Ge27 2.52, Sn12 2.72", "Sn12": "Ge24 2.62, Ge28 2.62, Ge11 2.72, Cl146 3.01", "H145": "Cl146 1.30", "Cl146": "H145 1.30, Sn12 3.01"}, "loewdin_charges_e": {"Ge11": -0.21, "Sn12": 0.42, "H145": 0.26, "Cl146": -0.1, "mean of all atoms": 0.03}, "gap_eV": {"r²SCAN+rVV10": 0.76, "HSE06-D3(BJ)": 1.11}, "dipole_e_Å": 0.02}, {"state": "the surface after the step", "is": "a minimum", "bonded_neighbours_Å": {"Ge11": "Ge27 2.43, Ge23 2.43, Sn12 2.75", "Sn12": "Ge24 2.72, Ge28 2.72, Ge11 2.75"}, "loewdin_charges_e": {"Ge11": 0.14, "Sn12": 0.09, "mean of all atoms": 0.03}, "gap_eV": {"r²SCAN+rVV10": 0.74, "HSE06-D3(BJ)": 1.08}, "band_edges_from_the_vacuum_eV": {"r²SCAN+rVV10": {"highest_filled": -5.12, "lowest_empty": -4.38}, "HSE06-D3(BJ)": {"highest_filled": -5.21, "lowest_empty": -4.13}}, "dipole_e_Å": -0.07}, {"state": "the leaving gas", "is": "a molecule of HCl", "lengths_Å": {"H145–Cl146": 1.28}, "stiff_vibrations_per_cm": [2972], "bonded_neighbours_Å": {"H145": "Cl146 1.28", "Cl146": "H145 1.28"}, "loewdin_charges_e": {"H145": 0.28, "Cl146": -0.19, "mean of all atoms": 0.05}, "homo_lumo_gap_eV": {"r²SCAN+rVV10": 7.77, "HSE06-D3(BJ)": 8.29}}]}, "structures": {"about": "Positions in Å of the reacting groups and the atoms that hold them, with the vacuum along +z. The slab is periodic in its plane, so two bonded atoms may be printed a cell apart. The minima and saddles are r²SCAN+rVV10's.", "the path's start": "Ge11 8.68 8.00 15.39; Sn12 11.36 8.00 15.40; Ge23 8.08 6.02 14.08; Ge24 11.93 5.78 14.12; Ge27 8.08 9.98 14.08; Ge28 11.93 10.22 14.12; H145 7.98 8.00 16.76; Cl146 12.11 8.00 17.65", "the saddle": "Ge11 8.49 8.00 15.63; Sn12 11.14 8.00 15.15; Ge23 8.07 6.08 14.12; Ge24 11.95 5.74 14.12; Ge27 8.07 9.92 14.12; Ge28 11.95 10.26 14.12; H145 9.55 8.00 17.27; Cl146 10.91 8.01 17.89", "the path's end": "Ge11 8.40 8.00 15.77; Sn12 11.04 8.00 15.13; Ge23 8.07 6.12 14.13; Ge24 11.94 5.76 14.12; Ge27 8.08 9.88 14.13; Ge28 11.94 10.24 14.12; H145 10.06 8.01 17.87; Cl146 11.34 8.01 18.13"}, "run_times": ["relaxations with the learned potential PET-MAD and D3(BJ) (146 atoms): 29 s on 8 vCPUs (Intel Xeon).", "r²SCAN+rVV10 relaxation in our DFT code, with the learned potential PET-MAD choosing the steps, 9 runs (144 to 146 atoms): 90 to 491 s each on 16 vCPUs (AMD EPYC, Intel Xeon, Intel Xeon Platinum 8488C).", "r²SCAN+rVV10 single point in our DFT code, with a search for lower electronic states, 17 runs (144 to 146 atoms): 208 to 2,292 s each on 16 vCPUs (AMD EPYC, AMD EPYC 9755, Intel Xeon).", "search for the step's paths with the learned potential PET-MAD and D3(BJ), 2 runs (146 atoms): 1,484 to 3,778 s each on 16 vCPUs (AMD EPYC).", "r²SCAN+rVV10 search for saddles and their ends in our DFT code, with the learned potential PET-MAD choosing the steps, 2 runs (146 atoms): 1,776 to 2,961 s each on 16 vCPUs (Intel Xeon).", "r²SCAN+rVV10 relaxation of a molecule in our DFT code, with the learned potential PET-MAD choosing the steps, 2 runs (2 atoms): 16 to 17 s each on 8 vCPUs (AMD EPYC).", "r²SCAN+rVV10 single point of a molecule in our DFT code, with a search for lower electronic states, 2 runs (2 atoms): 15 to 19 s each on 8 vCPUs (AMD EPYC).", "rev-vdW-DF2 single point of a molecule in our DFT code, with a search for lower electronic states, 2 runs (2 atoms): 21 to 27 s each on 8 vCPUs (AMD EPYC 9755, Intel Xeon).", "RPBE single point of a molecule in our DFT code, with a search for lower electronic states, 2 runs (2 atoms): 8 to 13 s each on 8 vCPUs (Intel Xeon).", "HSE06-D3(BJ) single point of a molecule in our DFT code, with a search for lower electronic states, 2 runs (2 atoms): 16 to 30 s each on 8 vCPUs (Intel Xeon).", "rev-vdW-DF2 single point in our DFT code, with a search for lower electronic states, 2 runs (146 atoms): 278 to 487 s each on 16 vCPUs (Intel Xeon).", "RPBE single point in our DFT code, with a search for lower electronic states, 2 runs (146 atoms): 171 to 174 s each on 16 vCPUs (AMD EPYC).", "a run of our DFT code that needed more memory, 2 runs (144 to 146 atoms): 576 to 1,334 s each on 16 vCPUs (AMD EPYC, Intel Xeon).", "HSE06-D3(BJ) single point in our DFT code, with a search for lower electronic states (146 atoms): 974 s on 32 vCPUs (Intel Xeon).", "rev-vdW-DF2 single points on 3 structures in our DFT code, with a search for lower electronic states, 2 runs (146 atoms): 597 to 629 s each on 16 vCPUs (AMD EPYC, Intel Xeon).", "RPBE single points on 3 structures in our DFT code, with a search for lower electronic states, 2 runs (146 atoms): 399 to 679 s each on 16 vCPUs (AMD EPYC).", "HSE06-D3(BJ) single points on 3 structures in our DFT code, with a search for lower electronic states (146 atoms): 3,215 s on 32 vCPUs (Intel Xeon).", "r²SCAN+rVV10 force constants by finite differences in our DFT code, 7 runs (144 to 146 atoms): 1,194 to 2,731 s each on 16 vCPUs (AMD EPYC, Intel Xeon).", "r²SCAN+rVV10 force constants by finite differences in our DFT code, 2 runs (2 atoms): 36 to 44 s each on 8 vCPUs (AMD EPYC 9755, Intel Xeon).", "HSE06-D3(BJ) single point in our DFT code, with a search for lower electronic states (146 atoms): 49 s on one H100.", "HSE06-D3(BJ) single points on 3 structures in our DFT code, with a search for lower electronic states (146 atoms): 108 s on one H100."]}